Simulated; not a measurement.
{"formula": "Li2Y5In9", "space_group": "P4/nmm", "property": "vacancy", "of": {"defect": "In vacancy", "site": ["In", "2c", 0.25, 0.25, 0.8812], "charge": 0}, "method": {"name": "r²SCAN supercell, relaxed in a fixed cell", "program": "dft", "known_error": "In 25 pure metals the vacancy's energy was 0.3 eV from the measured one on average and up to 1.1 eV off; no alloy or metallic compound was checked, and of magnetic compounds only two oxides, whose O vacancies were 0.3 and 0.9 eV too high."}, "notes": ["It is in a supercell of 64 atoms that repeats every 10.2 Å.", "Its cell was run without spin, so no moment was looked for.", "In the compound the chemical potential of In is at most its element's, and wherever it is lower, the vacancy costs less by as much.", "An element's sites are numbered in the order in which the structure lists them."], "structure": {"origin_choice": 2, "cell": {"a": 10.171, "c": 15.172}, "sites": [["Li", "4f", 0.75, 0.25, 0.0911], ["Li", "4f", 0.75, 0.25, 0.4001], ["Y", "2c", 0.25, 0.25, 0.1986], ["Y", "2c", 0.25, 0.25, 0.6681], ["Y", "8j", 0.0318, 0.0318, 0.8732], ["Y", "8j", 0.0344, 0.0344, 0.3726], ["In", "2c", 0.25, 0.25, 0.4098], ["In", "2c", 0.25, 0.25, 0.8812], ["In", "8i", 0.25, -0.0017, 0.5252], ["In", "8i", 0.25, 0.0239, 0.0287], ["In", "8i", 0.25, 0.5426, 0.7306], ["In", "8i", 0.25, 0.5513, 0.2311]], "relaxed_in": "r²SCAN", "starting_structure": "a measured one from the Crystallography Open Database"}, "values": {"formation_energy_with_its_atom_put_in_its_element_eV": 1.25, "the_same_with_no_atom_moved_eV": 1.32, "element_as": "tetragonal In (space group I4/mmm)", "change_of_net_moment_muB": null}, "ground_state": {"method": "r²SCAN", "program": "dft", "energy_above_hull_meV_per_atom": 0, "magnetic_order": "none"}, "notes_on_the_results": {"notes": ["Of the sites that DFT relaxed, the cheapest is In2.", "Relaxing moves the nearest atoms: 5 Y by 0.03 Å inwards; 8 In by 0.05 Å inwards.", "A learned potential (PET-OMat) gave DFT its first guesses, and found no other low minimum by pushing the atoms around this vacancy. Also relaxed: In1, at the same energy (its largest move is Y's 0.51 Å and its shortest new contact is In–In at 3.15 Å); In3, 0.15 eV higher (its largest move is Li's 0.44 Å and its shortest new contact is In–Y at 3.49 Å); In4, 0.15 eV higher (its largest move is In's 0.72 Å and its shortest new contact is In–In at 3.16 Å); In5, 0.53 eV higher; In6, 0.53 eV higher. Part of that comparison is only on the relaxation's coarser k-points."]}, "run_times": {"this_property": ["The learned potential PET-OMat, relaxations of a supercell with a vacancy (63 atoms, 6 defect positions): 70 s on 16 vCPUs (Intel Xeon).", "r²SCAN relaxation in a fixed cell, 12 runs (18 k-points): from 35 s (63 atoms, 4 steps) to 2.1 min (63 atoms, 9 steps) on 16 vCPUs, summing to 16 min.", "r²SCAN single point, 12 runs: from 17 s (64 atoms, 18 k-points) to 3.3 min (63 atoms, 96 k-points) on 16 vCPUs, summing to 14 min.", "Together these used 8.4 vCPU-hours.", "Its runs, timed or not, include those on the perfect crystal, but not any shared ones behind its element's energy."]}}